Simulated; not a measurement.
{"formula": "La2TiVN5", "space_group": "Cmc2_1", "property": "band gap under pressure", "method": {"name": "r²SCAN, from cells of slightly less and more volume with the shape and atoms relaxed, at 0 K", "program": "dft", "known_error": "In our tests of r²SCAN on nine mostly stiff crystals without moments, the gap's dE/d ln V was on average 1.0 eV from the measured one and its dE/dP 7 meV per GPa, though a soft crystal's error per GPa can be many times that."}, "values": {"gap_slope_with_pressure_meV_per_GPa": -18.2, "gap_slope_with_log_volume_eV": 2.57, "least_direct_gap_slope_with_log_volume_eV": 3.04, "hydrostatic_bulk_modulus_GPa": 141}, "structure": {"cell": {"a": 3.32, "b": 14.193, "c": 10.419}, "sites": [["La", "4a", 0, 0.1173, 0], ["La", "4a", 0, 0.1345, 0.358], ["Ti", "4a", 0, 0.21, 0.6479], ["V", "4a", 0, 0.4431, 0.2375], ["N", "4a", 0, 0.0399, 0.6583], ["N", "4a", 0, 0.2924, 0.0272], ["N", "4a", 0, 0.3231, 0.2909], ["N", "4a", 0, 0.3386, 0.6711], ["N", "4a", 0, 0.4979, 0.8839]], "relaxed_in": "r²SCAN", "starting_structure": "a calculated one from the Alexandria database"}, "ground_state": {"method": "r²SCAN", "program": "dft", "energy_above_hull_meV_per_atom": 27, "band_gap_eV": 1.04, "magnetic_order": "none"}, "notes_on_the_results": {"notes": ["With 2% less and more volume (steps of 0.02 in ln V), and the shape and atoms relaxed, the pressure changes by +2.95 and −2.71 GPa, which is a bulk modulus of 141 GPa. Each 1% of volume changes a by 0.26%, b by 0.23% and c by 0.51%.", "The r²SCAN gap changes by −52 meV when squeezed and by +51 meV when stretched, so dE/d ln V is 2.57 eV and dE/dP is −18.2 meV per GPa.", "The least direct gap changes by −62 meV when squeezed and by +60 meV when stretched, so its dE/d ln V is 3.04 eV and its dE/dP is −21.6 meV per GPa.", "The remaining notes are on the crystal's structure and ground state.", "At its size, the gap in r²SCAN is typically 20 to 40% too narrow, by our tests, and can be under half the real one."]}, "run_times": {"this_property": ["r²SCAN relaxation in a fixed cell, 6 runs (18 atoms, 180 k-points): from 33 s (4 steps) to 54 s (7 steps) on 16 vCPUs (AMD EPYC), summing to 3.9 min.", "r²SCAN single point with band energies, 3 runs (18 atoms, 81 k-points, bands at 27 k-points): 24 to 28 s each on 4 vCPUs (AMD EPYC), summing to 78 s.", "Together these used 68 vCPU-minutes."]}}